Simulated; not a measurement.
{"formula": "Sr3Ti2O7", "space_group": "I4/mmm", "property": "relaxed structure and ground state", "method": {"name": "rVV10", "program": "VASP 6.6.1", "in_general": "The crystal is relaxed with density functional theory in VASP, a plane-wave PAW code, using rVV10, a nonlocal van der Waals functional, with spin. DFT starts from a learned potential's guess (PET-MAD or PET-OMat) where that lies near the starting structure, and from the starting structure too where the guess goes far. A few collinear magnetic orders are tried wherever a moment survives, and the relaxation keeps the starting symmetry unless such an order lowers it. All this is at 0 K, for perfectly ordered crystals, without zero-point energy, spin–orbit coupling or a Hubbard U. VASP gives the energies, forces and stresses, and our own optimiser moves the atoms and the cell, with the stress corrected for the finite cutoff."}, "values": {"volume_Å3_per_atom": 13.28, "density_g_per_cm3": 4.9, "formation_energy_eV_per_atom": -3.332, "band_gap_eV": 1.9, "least_direct_gap_eV": 2.18, "magnetic_order": "none"}, "structure": {"cell": {"a": 3.938, "c": 20.543}, "sites": [["Sr", "2a", 0, 0, 0], ["Sr", "4e", 0, 0, 0.1848], ["Ti", "4e", 0, 0, 0.4024], ["O", "2b", 0, 0, 0.5], ["O", "4e", 0, 0, 0.3059], ["O", "8g", 0, 0.5, 0.0962]], "relaxed_in": "rVV10", "starting_structure": "a measured one from the Crystallography Open Database", "before_relaxation": {"space_group": "I4/mmm", "cell": {"a": 3.899, "c": 20.4}, "sites": [["Sr", "2a", 0, 0, 0], ["Sr", "4e", 0, 0, 0.185], ["Ti", "4e", 0, 0, 0.405], ["O", "2b", 0, 0, 0.5], ["O", "4e", 0, 0, 0.31], ["O", "8g", 0, 0.5, 0.095]]}}, "measured": ["Measured at an unlisted temperature: a = 3.899 Å and c = 20.400 Å (Roczniki Chemii 33, 239, 1959; COD 1530317). The relaxed volume is 2.7% larger. In the measured cell, the relaxed fractional coordinates put every atom within 0.09 Å of its measured place."], "notes_on_the_results": {"notes": ["Relaxed Sr₃Ti₂O₇: space group I4/mmm, 12 atoms in the primitive cell, 13.28 Å³ per atom, 4.90 g/cm³", "Neighbours: Sr1 has 12 O (4 at 2.78 and 8 at 2.79 Å) [SrO₁₂ cuboctahedron]. Sr2 has 9 O (1 at 2.49, 4 at 2.68 and 4 at 2.79 Å). Ti has 6 O (4 at 1.97, 1 at 1.98 and 1 at 2.00 Å) [TiO₆ octahedron]. O1 has 2 Ti at 2.00 Å (180° apart) and 4 Sr at 2.78 Å. O2 has 1 Ti at 1.98 Å and 5 Sr (1 at 2.49 and 4 at 2.79 Å). O3 has 2 Ti at 1.97 Å (178° apart) and 4 Sr (2 at 2.68 and 2 at 2.79 Å). The shortest Sr–Ti distance is 3.31 Å, Sr–Sr 3.80 Å and Ti–Ti 3.94 Å.", "Formation energy: −3.332 eV per atom, from fcc Sr (space group Fm-3m), hcp Ti (space group P6_3/mmc) and O₂ molecules.", "Magnetism: no moments survive from a start with parallel spins.", "Band gap (rVV10): 1.90 eV, indirect, from the zone-boundary point k = (0.5, 0.5, 0) to Γ. The least direct gap is 2.18 eV, at Γ. Here k is in the reciprocal axes of the conventional cell."]}, "run_times": {"this_calculation": ["VASP, rVV10 single point, 2 runs (12 atoms): 61 s (49 k-points, spin-polarised, light settings) and 76 s (128 k-points) on 16 vCPUs (AMD EPYC).", "The learned potential PET-OMat, finite-difference Hessian to precondition DFT's relaxation (12 atoms): 10 s on 4 vCPUs (AMD EPYC).", "VASP, rVV10 relaxation (12 atoms, 49 k-points, 4 steps): 3.1 min on 16 vCPUs (AMD EPYC).", "VASP, rVV10 single point with band energies (12 atoms, 64 k-points, bands at 76 k-points): 2.0 min on 16 vCPUs (AMD EPYC).", "Together these used 2.0 vCPU-hours."]}}